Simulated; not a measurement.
{"formula": "C20H14O2S2", "space_group": "C2/c", "property": "spin–orbit splittings at the band edges", "method": {"name": "r²SCAN with spin–orbit coupling", "program": "dft", "known_error": "In our tests on 11 semiconductors with no atom heavier than tellurium, r²SCAN's split-off energies were typically 5% under the measured ones (in Carrier and Wei, arXiv:cond-mat/0403409), while its gaps are usually too narrow, and its spin splittings have had only one test against measurement (Sakano et al., arXiv:1205.3005)."}, "notes": ["The bands, and so the gap, were made self-consistent with spin–orbit coupling, with no atom moved.", "The crystal has an inversion, which with time reversal keeps every level twofold, so no band's spins are split.", "Coordinates of k are in the reciprocal axes of the conventional cell.", "The remaining notes are on the crystal's structure and ground state.", "In a crystal of molecules, the gap in r²SCAN+rVV10 was typically 35 to 45% narrower than by G₀W₀ in our tests."], "values": {"r²SCAN_gap_without_the_coupling_eV": 2.38, "r²SCAN_gap_with_the_coupling_eV": 2.38, "valence_top_at": "near k = (0.08, 0.42, 0)", "conduction_bottom_at": "near k = (0.08, 0, 0.29)", "valence_spin_splitting_meV": 0, "valence_spin_splitting_coefficient_α_eV_Å": 0, "conduction_spin_splitting_meV": 0, "conduction_spin_splitting_coefficient_α_eV_Å": 0}, "structure": {"cell": {"a": 16.49, "b": 12.937, "c": 7.539, "beta": 104.78}, "sites": [["C", "4e", 0, 0.0845, 0.25], ["C", "4e", 0, 0.1935, 0.25], ["C", "8f", 0.0386, 0.1085, 0.8083], ["C", "8f", 0.0446, 0.4348, 0.2499], ["C", "8f", 0.0757, 0.2444, 0.3505], ["C", "8f", 0.0798, 0.4726, 0.7067], ["C", "8f", 0.0917, 0.2002, 0.8816], ["C", "8f", 0.0987, 0.3494, 0.3006], ["C", "8f", 0.1642, 0.4631, 0.7153], ["C", "8f", 0.1843, 0.3603, 0.3096], ["C", "8f", 0.2171, 0.4525, 0.2674], ["H", "8f", 0.0388, 0.4072, 0.6612], ["H", "8f", 0.0536, 0.265, 0.9058], ["H", "8f", 0.127, 0.2247, 0.7841], ["H", "8f", 0.1368, 0.1825, 1.0117], ["H", "8f", 0.1884, 0.3904, 0.6784], ["H", "8f", 0.2251, 0.2947, 0.3535], ["H", "8f", 0.2165, 0.0417, 0.7249], ["O", "8f", 0.1297, 0.1938, 0.4625], ["S", "8f", 0.0811, 0.012, 0.3787]], "relaxed_in": "r²SCAN+rVV10", "starting_structure": "a measured one from the Crystallography Open Database"}, "ground_state": {"method": "r²SCAN+rVV10", "program": "dft", "energy_above_hull_meV_per_atom": 196, "magnetic_order": "none"}, "notes_on_the_results": {"notes": ["Without the coupling, neither edge is a threefold level that lies clear of the other bands, so no split-off energy is given."]}, "run_times": {"this_property": ["r²SCAN single point, 2 runs (76 atoms): 13 s (60 k-points) and 19 s (12 k-points) on 16 vCPUs.", "r²SCAN single point with band energies, 2 runs (76 atoms, 12 k-points): 16 s (bands at 59 k-points) and 18 s (bands at 24 k-points) on 16 vCPUs.", "r²SCAN+SOC single point with band energies (76 atoms, 12 k-points, with a search for the band edges over many further k-points): 30 s on 16 vCPUs (Intel Xeon).", "Together these used 26 vCPU-minutes."]}}